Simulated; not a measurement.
{"formula": "Ca2Ni2Ge", "space_group": "C2/c", "property": "plasma frequency and Fermi velocity", "method": {"name": "r²SCAN", "program": "The DFT code and BoltzTraP2 26.3.1", "known_error": "In our tests on 28 metals, its plasma frequencies missed the measured ones by 13% in the median and were mostly too high, most of all in the magnets Fe and FeSn, at 1.7 and 2.6 times the measured."}, "notes": ["BoltzTraP2 interpolated the bands from 2288 irreducible k-points. The sums over the Fermi surface are at 300 K, without spin–orbit coupling. The plasma frequency is Drude's, unscreened. All electrons are taken to have one mean free path λ, which isn't calculated. Correlations that make electrons heavier are left out."], "caution": "The crystal's structure or ground state is in some doubt; see the notes after the results.", "values": {"plasma_frequency_eV": 3.11, "rms_fermi_velocity_1e5_m_per_s": 3.48, "resistivity_times_mean_free_path_1e-16_ohm_m2": 19.4, "lowest_plasma_frequency_eV": 1.88, "highest_plasma_frequency_eV": 4.66, "resistivity_times_mean_free_path_along_best_axis_1e-16_ohm_m2": 9.48, "resistivity_times_mean_free_path_along_worst_axis_1e-16_ohm_m2": 40.9}, "structure": {"cell": {"a": 9.118, "b": 5.519, "c": 7.652, "beta": 101.51}, "sites": [["Ca", "8f", 0.1523, 0.1251, 0.1519], ["Ni", "8f", 0.1243, 0.3689, 0.5028], ["Ge", "4e", 0, 0.6063, 0.25]], "relaxed_in": "r²SCAN", "starting_structure": "a calculated one, made by putting other elements into a structure from the Materials Project or the Crystallography Open Database and relaxing it with the learned potential PET-OMat"}, "ground_state": {"method": "r²SCAN", "program": "dft", "energy_above_hull_meV_per_atom": 40, "magnetic_order": "none"}, "notes_on_the_results": {"notes": ["The plasma frequency is 4.66 eV at 3° from c, 1.92 along b and 1.88 at 3° from the normal to the bc plane, with a root mean square of 3.11. On their own k-mesh, these sums have 0.58 states per eV and atom at the Fermi level.", "The resistivity times λ is 9.48 × 10⁻¹⁶ Ω m² at 3° from c, 40.4 at 3° from the normal to the bc plane and 40.9 along b, with a harmonic mean of 19.4.", "The remaining notes are on the crystal's structure and ground state.", "Another structure of this formula, one built by analogy with a form of Ca₂Pd₂Ge, in space group Fdd2, lies 6 meV per atom below the crystal."]}, "run_times": {"this_property": ["r²SCAN single point with band energies, 8 runs (10 atoms, 240 k-points): from 13 s (bands at 322 k-points) to 32 s (bands at 846 k-points) on 16 vCPUs, summing to 3.0 min.", "BoltzTraP2, band interpolation and Boltzmann transport, 4 runs (10 atoms, 4 bands): from 2 s (115 irreducible k-points) to 23 s (2,288 irreducible k-points) on 4 vCPUs (Intel Xeon), summing to 33 s.", "Together these used 50 vCPU-minutes."]}}